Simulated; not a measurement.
{"formula": "Ba4B11O20F", "space_group": "Cmc2_1", "property": "an insulator's quasiparticle gap, as photoemission measures it", "method": {"name": "G₀W₀, starting from the crystal as relaxed in r²SCAN", "program": "dft", "settings": {"start": "HSE06"}, "as_run": ["G₀W₀ from HSE06, by the DFT code, on the structure that r²SCAN relaxed in the DFT code, with the screening's full dependence on frequency and without spin–orbit coupling or phonons."], "by_quantity": ["band gap, least direct gap: G₀W₀ from HSE06"], "in_general": "One step of many-body perturbation theory corrects a starting functional's band edges for screened exchange and correlation. Excitons, phonons and spin–orbit coupling, which usually lower absorption edges, are left out. Started from r²SCAN it averaged 0.1 eV above 24 simple solids' measured gaps, and started from HSE06 0.3, scattering by 0.2. From r²SCAN, shallow filled d levels left gaps too narrow, by 1.4 eV in CuCl and 0.5 in ZnO, probably partly because our basis is incomplete. The DFT code calculates the quasiparticle levels. Our own scripts extrapolate them in plane waves and k-points, interpolate the corrections onto the crystal's denser bands, and for heavy atoms may estimate spin–orbit coupling from its effect in r²SCAN."}, "notes": ["G₀W₀ from HSE06, by the DFT code, on the structure that r²SCAN relaxed in the DFT code, with the screening's full dependence on frequency and without spin–orbit coupling or phonons."], "caution": "Some of these results are doubtful; see the notes after them.", "values": {"band_gap_by_G₀W₀_from_HSE06_in_eV": 8.44, "least_direct_gap_by_G₀W₀_from_HSE06_in_eV": 8.44, "excess_of_the_least_direct_gap_over_the_band_gap_by_G₀W₀_from_HSE06_in_eV": 0}, "structure": {"cell": {"a": 18.841, "b": 10.727, "c": 8.648}, "sites": [["Ba", "4a", 0, 0.0845, 0], ["Ba", "4a", 0, 0.3283, 0.3689], ["Ba", "8b", 0.1728, 0.2519, 0.7037], ["B", "4a", 0, 0.3279, 0.7795], ["B", "8b", 0.0652, 0.4167, 0.0112], ["B", "8b", 0.148, 0.2536, 0.1033], ["B", "8b", 0.1627, 0.0993, 0.3143], ["B", "8b", 0.1798, 0.032, 0.0493], ["B", "8b", 0.19, 0.4671, 0.0295], ["O", "4a", 0, 0.2421, 0.6663], ["O", "4a", 0, 0.4761, 0.0544], ["O", "8b", 0.063, 0.369, 0.8481], ["O", "8b", 0.08, 0.3129, 0.1144], ["O", "8b", 0.1224, 0.4878, 0.5188], ["O", "8b", 0.1425, 0.1435, 0.0029], ["O", "8b", 0.1535, 0.0794, 0.4688], ["O", "8b", 0.1652, 0.0014, 0.214], ["O", "8b", 0.1713, 0.2185, 0.262], ["O", "8b", 0.203, 0.3409, 0.0395], ["O", "8b", 0.2434, 0.4471, 0.5291], ["F", "4a", 0, 0.0888, 0.2957]], "relaxed_in": "r²SCAN", "starting_structure": "a measured one from the Crystallography Open Database"}, "notes_on_the_results": {"notes": ["Band gap by G₀W₀: 8.44 eV, direct, at Γ. Other k-points, in another valley or along a flat band, lie so near an edge in energy that whether the gap is direct is too close to tell. Taken at face value, the valence band is 0.01 eV lower at the zone-boundary point k = (1, 0, 0) than at Γ. Here k is in the reciprocal axes of the conventional cell.", "In HSE06, G₀W₀'s two edge states lie 6.69 eV apart. With bare exact exchange in place of HSE06's exchange and correlation they would lie 14.9 eV apart, so screening takes back 6.5 eV. The quasiparticles' weights Z are 0.82 at the top and 0.89 at the bottom.", "Convergence: 9 k-points, with the screening and the empty bands cut off at 100 eV, give an unconverged 7.81 eV. Extrapolating the mesh, from 4 and 9 points, changes that by −0.01 eV. Extrapolating the basis, by runs with harder PAW files and cutoffs of up to 260 eV on a coarser mesh, from r²SCAN, and by a remainder that is fitted to higher cutoffs in small cells, changes it by +0.64 eV. The numerical error is about ±0.11 eV, mostly from the basis.", "Spin–orbit coupling changes r²SCAN's gap by under 0.02 eV."], "on_the_method": {"caveats": ["The numerical error is about ±0.11 eV, mostly from the basis."], "uncertainty_of_the_calculation": {"band gap": "0.11 eV"}}}, "run_times": {"this_calculation": ["G₀W₀@HSE06 quasiparticle energies with their ground state, 2 runs (72 atoms, 2,185 bands, 100 eV screening cutoff): 2.1 min (4 k-points) and 10 min (9 k-points) on 60 vCPUs (AMD EPYC).", "G₀W₀@r²SCAN quasiparticle energies with their ground state (72 atoms, 1 k-point, 2,185 bands, 100 eV screening cutoff): 89 s on 4 vCPUs (Intel Xeon).", "G₀W₀@r²SCAN quasiparticle energies with their ground state (72 atoms, 1 k-point, 2,335 bands, 105 eV screening cutoff): 42 s on 16 vCPUs (Intel Xeon).", "G₀W₀@r²SCAN quasiparticle energies with their ground state, 2 runs (72 atoms, 1 k-point): 83 s (4,406 bands, 165 eV screening cutoff) and 7.0 min (8,520 bands, 260 eV screening cutoff) on 60 vCPUs (Intel Xeon).", "r²SCAN single point with band energies, 2 runs (72 atoms, 16 k-points): 30 s (bands at 3 k-points) and 37 s (bands at 2 k-points) on 16 vCPUs (Intel Xeon).", "r²SCAN+SOC single point with band energies (72 atoms, 16 k-points, with a search for the band edges over many further k-points): 2.9 min on 16 vCPUs (AMD EPYC).", "Together these used 22 vCPU-hours."]}}